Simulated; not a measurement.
{"formula": "NaCuMnTe2", "space_group": "P3m1", "property": "relaxed structure and formation energy", "method": {"name": "r²SCAN+rVV10", "program": "dft"}, "notes": ["A learned potential took the relaxation's first steps, and DFT finished it. No distortion of lower symmetry was looked for, except any that an order of spins or orbitals brings, so the crystal may be unstable against one.", "The values with spin–orbit coupling rest on a further run, with no atom moved and the spins started along c. All the others leave it out.", "The hull is built from a list of measured and predicted phases of these elements, in the same method. Most of those were relaxed by a learned potential and then loosely by DFT, which in a few left the potential's cell as it was.", "In our tests the cohesive energies of 22 transition metals missed by 0.4 eV per atom on average, and a compound carries its elements' errors in proportion.", "A label such as Te1 counts that element's sites, in the structure's order.", "The formation energy is relative to bcc Na, fcc Cu, antiferromagnetic δ-Mn (lower in r²SCAN+rVV10 than its usual form) and trigonal Te.", "Our list of phases has no other structure of this formula, so none was compared.", "Its gap is called direct or indirect in the zone of the magnetic cell, which is twice as large as the crystal's primitive cell and folds its bands.", "Without a U, the gap in r²SCAN+rVV10 of a compound with moments on an open d shell can be several times too narrow.", "With spin–orbit coupling a gap in r²SCAN+rVV10 is usually too narrow, so it needn't be nearer the real one than the gap without.", "r²SCAN+rVV10 can choose the wrong magnetic order, or give one to a crystal that really has none."], "caution": "Some of these results are doubtful; see the notes after them.", "values": {"formation_energy_eV_per_atom": -0.587, "energy_above_hull_meV_per_atom": 11, "cohesive_energy_eV_per_atom": 3.33, "band_gap_eV": 0.97, "gap_is_direct": false, "least_direct_gap_eV": 1.25, "density_g_per_cm3": 5.3, "volume_Å3_per_atom": 24.86, "magnetic_order": "antiferromagnetic", "kind_of_order_is_decided_in_this_method": true, "net_moment_μB_per_formula_unit": 0.0, "formation_energy_with_spin_orbit_eV_per_atom": -0.579, "band_gap_with_spin_orbit_eV": 0.86, "dimensions_of_bonding": 3, "is_polar": true, "nearest_neighbours_Å": {"Mn–Te": 2.63, "Cu–Te": 2.68, "Na–Te": 3.12}, "neighbours": {"Na": "6 Te (3 at 3.12 and 3 at 3.25 Å) [NaTe₆ octahedron, angles 84 to 94°]", "Cu": "4 Te (3 at 2.68 and 1 at 2.73 Å) and 3 Mn at 3.01 Å [CuTe₄ tetrahedron]", "Mn": "4 Te (1 at 2.63 and 3 at 2.72 Å) and 3 Cu at 3.01 Å [MnTe₄ tetrahedron, angles 106 to 113°]", "Te1": "3 Mn at 2.72 Å, 1 Cu at 2.73 Å and 3 Na at 3.25 Å", "Te2": "1 Mn at 2.63 Å, 3 Cu at 2.68 Å and 3 Na at 3.12 Å"}, "shortest_distances_of_other_pairs_Å": {"Na–Cu": 3.77}, "lowest_mixture_of_other_formulas": [{"formula": "Na2MnTe2", "space_group": "Ibam", "share_of_atoms": 0.5, "formation_energy_eV_per_atom": -0.93, "structure_is_by_analogy": true}, {"formula": "Cu7Te4", "space_group": "P-3m1", "share_of_atoms": 0.275, "formation_energy_eV_per_atom": -0.071, "structure_is_from": "OQMD"}, {"formula": "MnTe", "space_group": "P4/nmm", "share_of_atoms": 0.2, "formation_energy_eV_per_atom": -0.568, "structure_is_from": "our own calculations"}, {"formula": "Cu", "share_of_atoms": 0.025}], "energy_above_that_mixture_meV_per_atom": 11}, "structure": {"cell": {"a": 4.335, "c": 7.64}, "sites": [["Na", "1a", 0, 0, 0], ["Cu", "1b", "1/3", "2/3", 0.3699], ["Mn", "1c", "2/3", "1/3", 0.5885], ["Te", "1b", "1/3", "2/3", 0.7279], ["Te", "1c", "2/3", "1/3", 0.2447]], "relaxed_in": "r²SCAN+rVV10", "before_relaxation": {"source": "a calculated one, made by putting other elements into a structure from the Materials Project or the Crystallography Open Database and relaxing it with the learned potential PET-OMat", "space_group": "P3m1", "cell": {"a": 4.422, "c": 7.69}, "sites": [["Na", "1a", 0, 0, 0], ["Cu", "1b", "1/3", "2/3", 0.375], ["Mn", "1c", "2/3", "1/3", 0.5895], ["Te", "1b", "1/3", "2/3", 0.7264], ["Te", "1c", "2/3", "1/3", 0.2481]]}}, "notes_on_the_results": {"notes": ["Through its 6 Te, Na shares edges with 6 Na, 3 Cu and 3 Mn, and corners with 6 Cu and 6 Mn. Through its 4 Te, Cu shares edges with 3 Na and 3 Mn, and corners with 6 Na and 6 Cu (Cu–Te–Cu 108°). Through its 4 Te, Mn shares edges with 3 Na and 3 Cu, and corners with 6 Na and 6 Mn (Mn–Te–Mn 106°).", "The MnTe in the mixture lies 12 meV per atom below its usual form, which is in space group P6_3/mmc (COD 1537607).", "A non-collinear magnetic order, of which none was calculated, is likely to be lower.", "In its magnetic order, a distortion strains the crystal by up to 0.2% and shifts atoms by up to 0.02 Å, which is averaged out in the structure that is given. Before that averaging, Mn has 4 Te (1 at 2.63, 1 at 2.70 and 2 at 2.73 Å)."], "on_the_method": {"known_error": "On compounds with a large volume per atom in our tests, it missed measured formation enthalpies by 0.06 eV per atom and volumes by 1.7% on average. Its competing phases and elements may have used any of our builds. Put on one zero, their energies agreed within 0.13 meV per atom in nine of ten, but about one magnetic run in fifty ended in another state."}}, "run_times": {"relaxation_and_ground_state": ["r²SCAN+rVV10 single point, 7 runs (spin-polarised): from 8 s (5 atoms, 81 k-points) to 62 s (10 atoms, 72 k-points, light settings) on 4 vCPUs (Intel Xeon), summing to 4.2 min.", "r²SCAN+rVV10 single point (10 atoms, 168 k-points, spin-polarised): 21 s on 16 vCPUs (Intel Xeon).", "r²SCAN+rVV10 relaxation (5 atoms, 196 k-points, spin-polarised, 5 steps): 13 s on 4 vCPUs (Intel Xeon 6975P-C).", "r²SCAN+rVV10 relaxation (10 atoms, 48 k-points, spin-polarised, 5 steps): 25 s on 16 vCPUs (Intel Xeon).", "r²SCAN+rVV10 single point with band energies, 4 runs (10 atoms, spin-polarised): from 12 s (48 k-points, bands at 15 k-points) to 64 s (168 k-points, bands at 167 k-points) on 16 vCPUs (Intel Xeon), summing to 2.1 min.", "r²SCAN+rVV10+SOC single point with band energies, 2 runs (10 atoms, 48 k-points): 25 s (with a search for the band edges over many further k-points) and 31 s (bands at 15 k-points) on 16 vCPUs (Intel Xeon).", "Together these used 78 vCPU-minutes."]}}